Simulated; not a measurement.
{"title": "Electromigration barriers: the Pt adatom on Pt2Si(001)", "crystal": {"formula": "Pt2Si", "structure": "space group I4/mmm", "space group": "I4/mmm (139)", "r²SCAN conventional cell's edges in Å, and its angles": [3.944, 3.944, 5.959, 90.0, 90.0, 90.0]}, "face": "An ideal cut, bare and relaxed, with no search for a reconstruction or segregation. It has Si outermost. Of this plane's 2 ideal cuts it's the lowest in r²SCAN, at the exact composition. Those cuts are all between whole layers. A face with only part of its top layer wasn't among them, and can be lower.", "method": "Plane-wave PAW DFT, in a periodic slab of 80 atoms, 8.9 Å thick, with its lowest layers held, about 15 Å of vacuum and a dipole correction, at the perfect crystal's lattice at 0 K, with no spin–orbit coupling or zero-point energy. The learned potential PET-MAD proposed the starting structures, and gives none of the values. Structures and vibrations are r²SCAN's, without spin, with 0.25 eV of Gaussian smearing and k-points about 0.20 Å⁻¹ apart. Energies are single points on an interpolated mesh that is twice as fine, extrapolated from 0.15 eV of smearing to none, each with a search for lower electronic and magnetic states at 0.28 Å⁻¹. PBEsol and RPBE take those structures, scaled to their own volumes of the crystal. The smooth cutoff's middle is 570 eV in r²SCAN and 360 eV in the others. The vibrations of form 2 were run separately, in 5 minutes on an H100, and aren't among its listed runs.", "lab_check": "This method missed its lab check. The main method differed from 11 measured barriers of a metal's own adatom, on faces of Al, Cu, Ir, Rh and W, by 22% on average (9 too high), and gave no value for 1 more. Our limit for passing is 20%. Vacancies, formation energies and compounds' faces are unchecked.", "our_tests": "In r²SCAN, on pure metals, larger slabs moved 47 defects' easiest barriers on average by 5% of their mean size (0.29 eV at most, and 8 by over 10%), their formation energies by 10% (0.22 eV, and 22), and 39 activation energies by 4% (0.28 eV, and 7). Denser k-points moved barriers and activation energies by under 1% on average, and δD's prefactor by up to twofold. Compounds' faces weren't tested so. A search can miss a lower form or route. ", "about": "As this defect travels it carries 1 Pt atom with it. A migration barrier is the highest saddle of the lowest route found on which the defect advances without end, over the lowest form that has the same atoms, which needn't lie on that route. How much it carries depends on its number too, so the activation energy adds its formation energy, with atoms taken from or given to the bulk. That is an effective energy at 300 °C, with the chemical potentials that the bulk's single defects set at the exact composition. δD is its number per area in equilibrium, with its vibrations' entropy, times its diffusion coefficient and an atom's volume, on a terrace with no steps or thermal expansion. Neither δD nor the activation energy is given where it forms for under 0.15 eV in this slab, since a face with so cheap a defect wouldn't stay as it was cut. Rates are from classical harmonic transition-state theory, with the forms in equilibrium with each other, and are poor for barriers under about 0.15 eV. All methods use r²SCAN's vibrations of all the free atoms, in which any mode under 0.5 THz counts as that, but for a saddle's unstable one. Diffusion is that of a walk on the listed hops. A hop with no prefactor of its own takes that of r²SCAN's limiting one, and a form with no vibrations of its own takes the entropy of r²SCAN's lowest. The walk's count of parallel paths can be threefold off. The temperatures stand for a working chip, an accelerated test and the hottest step in making its wiring, at zero pressure. The current's force isn't calculated here. Lengths are in Å, volumes in Å³, charges in e and moments in μB. Bader charges are rough, and are left out where the program found their basins unstable.", "search": {"about": "The potential tried the extra atom's hops, alone and in exchange with a neighbour. The defect could have at most two further misplaced atoms or empty sites, within about 5 Å, and no deeper than 1.6 Å. That width left out its displaced neighbours. A second search, from another seed, went on from the first. It sought no saddle over 7 eV. r²SCAN screened the likely hops by single points, and refined the lowest routes by climbing-image elastic bands.", "on the potential": {"forms": 4, "elastic bands": 45}, "in r²SCAN": {"single points": 5, "relaxations": 2, "elastic bands": 1}}, "supercell": [[7.8876, -7.8876, 0.0], [7.8876, 7.8876, 0.0], [0.0, 0.0, 24.0]], "top layers of the clean face, in r²SCAN": {"Si": {"mean Bader charge": 1.09}, "Pt": {"mean Bader charge": -0.94}}, "forms, with energies over each method's lowest": [{"form": 1, "energy, eV": {"r²SCAN": 0.0, "PBEsol": 0.0, "RPBE": 0.0}, "in r²SCAN": {"parts": [{"part": "Pt adatom", "height over the top": 0.48, "straight beneath": "Si, 3.6 down", "neighbours": {"Si": "4 at 2.60", "Pt": "4 at 2.85"}, "Bader charge": -0.48}], "structure": {"elements, in order": "Si16Pt16Si16Pt33", "positions": [[1.9719, 1.9719, 6.5], [0.0, 0.0, 9.4796], [5.9157, -1.9719, 6.5], [3.9438, -3.9438, 9.4796], [5.9157, 1.9719, 6.5], [3.9438, 0.0, 9.4796], [5.9157, 5.9157, 6.5], [3.9438, 3.9438, 9.4796], [9.8595, -1.9719, 6.5], [7.8876, -3.9438, 9.4796], [9.8595, 1.9719, 6.5], [7.8876, 0.0, 9.4796], [1.9719, -1.9719, 6.5], [7.8876, 3.9438, 9.4796], [5.9157, -5.9157, 6.5], [11.8314, 0.0, 9.4796], [7.8876, -5.9157, 7.9898], [1.9719, 0.0, 7.9898], [3.9438, -1.9719, 7.9898], [5.9157, -3.9438, 7.9898], [3.9438, 1.9719, 7.9898], [5.9157, 0.0, 7.9898], [11.8314, -1.9719, 7.9898], [5.9157, 3.9438, 7.9898], [7.8876, -1.9719, 7.9898], [9.8595, -3.9438, 7.9898], [7.8876, 1.9719, 7.9898], [9.8595, 0.0, 7.9898], [7.8876, 5.9157, 7.9898], [9.8595, 3.9438, 7.9898], [11.8314, 1.9719, 7.9898], [13.8033, 0.0, 7.9898], [2.0192, 1.9719, 12.4863], [5.9156, -1.9246, 12.4863], [4.1023, -4.1019, 15.4245], [5.9157, 1.9719, 12.5202], [3.9263, -0.0176, 15.3953], [5.9157, 5.8684, 12.4864], [3.9264, 3.9613, 15.3953], [9.8597, -1.9718, 12.5483], [7.7297, -4.102, 15.4243], [9.8122, 1.9719, 12.4864], [7.9051, -0.0173, 15.3953], [1.9719, -1.9719, 12.5483], [7.9049, 3.9611, 15.3952], [5.9157, -5.9157, 12.3064], [11.9897, 0.1584, 15.4245], [-0.1583, 0.1584, 15.4246], [1.9776, -0.0077, 11.0165], [7.9145, -5.9157, 10.9302], [7.8922, -5.9158, 13.8124], [1.9353, 0.0058, 14.0688], [5.9157, -3.917, 10.9301], [3.9361, -1.9662, 11.0164], [3.9496, -2.0085, 14.0686], [5.9159, -3.9392, 13.8124], [5.9157, 0.0098, 10.996], [3.9536, 1.9719, 10.9961], [3.9385, 1.9718, 14.031], [5.9157, -0.0054, 14.0309], [5.9157, 3.934, 10.996], [11.8238, -1.9776, 11.0165], [11.8373, -1.9353, 14.0689], [5.9157, 3.9491, 14.0308], [9.8652, -3.9361, 11.0164], [7.8953, -1.9662, 11.0166], [7.8819, -2.0084, 14.069], [9.823, -3.9496, 14.0686], [9.8538, -0.0076, 11.0164], [7.8778, 1.9719, 10.9959], [7.8929, 1.9718, 14.0308], [9.8961, 0.0059, 14.0689], [9.8538, 3.9515, 11.0167], [7.8953, 5.91, 11.0166], [7.8818, 5.9523, 14.0689], [9.8961, 3.9379, 14.0691], [13.8033, -0.0269, 10.9301], [11.8046, 1.9719, 10.9301], [11.8269, 1.972, 13.8123], [13.8033, -0.0045, 13.8124], [-1.9718, 1.9722, 15.8668]]}}}, {"form": 2, "energy, eV": {"r²SCAN": 0.13, "PBEsol": 0.48, "RPBE": 0.0}, "in r²SCAN": {"parts": [{"part": "Pt adatom", "height over the top": 1.36, "straight beneath": "Pt, 2.9 down", "neighbours": {"Si": "2 at 2.26", "Pt": "1 at 2.92"}}], "its vibrations' entropy over form 1's, in k": -2.2, "its share of these defects at 300 °C": 0.02}}], "hops, with energies likewise": [{"hop": 1, "from form": 2, "to form": 1, "moves": ["Pt goes 2.15 Å"], "saddle, eV": {"r²SCAN": 0.27, "PBEsol": 0.53, "RPBE": 0.19}, "r²SCAN Vineyard prefactor from form 1, THz": 0.13}], "directions": {"in any direction": {"the hops in one period of r²SCAN's route, each in some orientation and sense": [1, 1], "limiting hop": {"r²SCAN": 1, "PBEsol": 1, "RPBE": 1}, "migration barrier, eV": {"r²SCAN": 0.27, "PBEsol": 0.53, "RPBE": 0.19, "spread": "0.34 eV, or 104% of their mean size"}, "activation energy, with its formation, eV": {"r²SCAN": 1.03, "PBEsol": 1.1, "RPBE": 0.81, "spread": "0.29 eV, or 29% of their mean size"}, "rates": {"r²SCAN unstable mode, i THz": 1.1, "r²SCAN Vineyard prefactor from form 1, in the fixed cell, THz": 0.13, "log10 of the passages over one such saddle each way, per second, over the number of defects in the lowest form": {"100 °C": {"r²SCAN": 7.4, "PBEsol": 3.9, "RPBE": 8.6, "spread": 4.7}, "300 °C": {"r²SCAN": 8.7, "PBEsol": 6.4, "RPBE": 9.4, "spread": 3.0}, "400 °C": {"r²SCAN": 9.1, "PBEsol": 7.1, "RPBE": 9.7, "spread": 2.6}}}, "log10 of the defect's own diffusion coefficient at 300 °C, in cm²/s": {"r²SCAN": -6.4, "PBEsol": -8.7, "RPBE": -5.7}, "log10 of δD, in cm³/s": {"100 °C": {"r²SCAN": -23.8, "PBEsol": -24.7, "RPBE": -20.8, "spread": 3.9}, "300 °C": {"r²SCAN": -18.9, "PBEsol": -19.5, "RPBE": -17.0, "spread": 2.5}, "400 °C": {"r²SCAN": -17.6, "PBEsol": -18.1, "RPBE": -15.9, "spread": 2.2}}, "limiting saddle, in r²SCAN": {"moving atoms": [{"element": "Pt", "off the straight line": 0.05, "neighbours": {"Si": "2 at 2.29", "Pt": "1 at 2.78"}, "Bader charge": -0.96}], "structure": {"elements, in order": "Si16Pt16Si16Pt33", "positions": [[1.9719, 1.9719, 6.5], [0.0, 0.0, 9.4796], [5.9157, -1.9719, 6.5], [3.9438, -3.9438, 9.4796], [5.9157, 1.9719, 6.5], [3.9438, 0.0, 9.4796], [5.9157, 5.9157, 6.5], [3.9438, 3.9438, 9.4796], [9.8595, -1.9719, 6.5], [7.8876, -3.9438, 9.4796], [9.8595, 1.9719, 6.5], [7.8876, 0.0, 9.4796], [1.9719, -1.9719, 6.5], [7.8876, 3.9438, 9.4796], [5.9157, -5.9157, 6.5], [11.8314, 0.0, 9.4796], [7.8876, -5.9157, 7.9898], [1.9719, 0.0, 7.9898], [3.9438, -1.9719, 7.9898], [5.9157, -3.9438, 7.9898], [3.9438, 1.9719, 7.9898], [5.9157, 0.0, 7.9898], [11.8314, -1.9719, 7.9898], [5.9157, 3.9438, 7.9898], [7.8876, -1.9719, 7.9898], [9.8595, -3.9438, 7.9898], [7.8876, 1.9719, 7.9898], [9.8595, 0.0, 7.9898], [7.8876, 5.9157, 7.9898], [9.8595, 3.9438, 7.9898], [11.8314, 1.9719, 7.9898], [13.8033, 0.0, 7.9898], [2.0187, 1.9719, 12.4404], [-0.0063, 0.1172, 15.3856], [5.9229, -1.9756, 12.4975], [3.949, -3.9571, 15.4009], [5.9291, 1.9719, 12.4959], [3.9369, -0.0004, 15.3778], [5.9229, 5.9195, 12.4975], [3.9369, 3.9441, 15.3779], [9.8514, -1.9663, 12.5011], [7.8812, -4.0613, 15.3857], [9.8435, 1.9719, 12.4926], [7.8856, -0.0169, 15.393], [1.9638, -1.9777, 12.5011], [7.8856, 3.9605, 15.393], [5.873, -5.9157, 12.4323], [11.8366, 0.0132, 15.4009], [1.9797, -0.0071, 10.9957], [7.8893, -5.9157, 10.9396], [7.908, -5.9157, 13.7742], [1.9683, 0.0066, 14.0041], [5.9104, -3.9401, 10.9774], [3.9462, -1.9729, 10.9991], [3.942, -1.9796, 14.0021], [5.9016, -3.9606, 13.97], [5.9199, -0.0022, 10.995], [3.9653, 1.9719, 10.9784], [3.9538, 1.9719, 13.9872], [5.9196, -0.0109, 14.003], [5.9199, 3.946, 10.9951], [11.8338, -1.9709, 10.9992], [11.8296, -1.9643, 14.0021], [5.9196, 3.9546, 14.003], [9.8674, -3.9367, 10.9956], [7.888, -1.975, 11.0111], [7.8814, -2.0147, 14.0551], [9.8559, -3.9505, 14.0041], [9.8549, -0.0022, 10.9929], [7.8859, 1.9719, 10.9937], [7.885, 1.9719, 14.0167], [9.851, -0.0066, 14.0062], [9.8549, 3.9459, 10.9929], [7.888, 5.9188, 11.0112], [7.8814, 5.9583, 14.0551], [9.8511, 3.9503, 14.0062], [13.798, -0.0037, 10.9775], [11.8107, 1.9719, 10.9725], [11.8139, 1.9718, 13.9843], [13.7892, 0.0167, 13.9701], [-0.8725, 1.9716, 16.4074]]}}}}, "for reference, copper's adatom on (111), calculated alike": {"migration barrier, eV": {"r²SCAN": 0.05, "PBEsol": 0.05, "RPBE": 0.05}, "activation energy, with its formation, eV": {"r²SCAN": 0.94, "PBEsol": 0.99, "RPBE": 0.75}}, "doubts": ["In r²SCAN the Si vacancy on (001) forms for under 0.15 eV, so in equilibrium this face wouldn't stay as it was cut."], "run_times": ["r²SCAN relaxation of the crystal, and its stresses in each functional, in the DFT code (3 atoms): 110 s on 16 vCPUs (AMD EPYC).", "r²SCAN relaxation of the clean face in the DFT code (10 atoms): 16 s on 16 vCPUs (AMD EPYC).", "r²SCAN relaxation, 3 runs (80 to 81 atoms): 13 to 15 s each on one H100.", "r²SCAN single point, with a search for lower electronic states, in the DFT code, 4 runs (80 to 81 atoms): 29 to 35 s each on one H100.", "PBEsol single point, with a search for lower electronic states, in the DFT code, 4 runs (80 to 81 atoms): 14 s each on one H100.", "RPBE single point, with a search for lower electronic states, in the DFT code, 4 runs (80 to 81 atoms): 15 to 19 s each on one H100.", "r²SCAN vibrations in the DFT code, 2 runs (80 to 81 atoms): 34 to 151 s each on one H100.", "search for forms and paths on a learned potential, 2 runs (81 atoms): 424 to 446 s each on 16 vCPUs (AMD EPYC).", "r²SCAN single points on proposed structures in the DFT code (81 atoms): 21 s on one H100.", "r²SCAN climbing-image elastic band in the DFT code (81 atoms): 35 s on one H100.", "r²SCAN vibrations, for some of the atoms, in the DFT code, 2 runs (81 atoms): 253 to 276 s each on one H100."]}